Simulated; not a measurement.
{"formula": "Ra2Pt3O8", "space_group": "C2/m", "property": "electric field gradients and quadrupole couplings", "method": {"name": "r²SCAN", "program": "dft", "known_error": "In our tests on 74 crystals, 83 quadrupole couplings of various elements lay typically 10% from the measured ones, and within 25% four times in five, though small ones can be far off."}, "notes": ["The gradients are for atoms at rest. Vzz is the tensor's principal value of largest size. A coupling is the size of eQVzz/h, for the isotope's tabulated quadrupole moment Q (Stone, IAEA, INDC(NDS)-0833, 2021). A site's number counts its element's sites in the structure's order.", "Spin–orbit coupling is left out, which can move the gradients at and beside Pt. In our tests it moved some heavy elements' by next to nothing, and Bi's in Bi₂Se₃ by over half.", "We haven't compared a gradient at Ra with measurement, so the known error doesn't cover it.", "The remaining notes are on the crystal's structure and ground state.", "Rough estimates, from structures that learned potentials relaxed, put some other structures of this formula higher, and DFT didn't calculate them.", "Nearly all the compounds of Ra from which the hull is built are copies of like elements' compounds, so a missing competing phase is likelier than usual."], "caution": "Some of these results are doubtful; see the notes after them.", "structure": {"cell": {"a": 12.665, "b": 6.373, "c": 5.469, "beta": 109.85}, "sites": [["Ra", "4i", 0.2816, 0, 0.8239], ["Pt", "2a", 0, 0, 0], ["Pt", "4h", 0, 0.2515, 0.5], ["O", "4i", 0.0816, 0, 0.3961], ["O", "4i", 0.4111, 0, 0.5474], ["O", "8j", 0.0892, 0.2209, 0.8847]], "relaxed_in": "r²SCAN", "starting_structure": "a guess, made by putting other elements into another crystal's structure, with its cell estimated from like compounds, by learned potentials and a fit to DFT's volumes"}, "values": {"sites": {"Ra": {"Vzz_1e21_V_per_m2": -56.5, "asymmetry": 0.25}, "Pt1": {"Vzz_1e21_V_per_m2": null}, "Pt2": {"Vzz_1e21_V_per_m2": null}, "O1": {"Vzz_1e21_V_per_m2": -7.62, "asymmetry": 0.27, "Vzz_axis": "at 66° to its shortest bond (to Pt)", "isotope": "17O", "quadrupole_coupling_size_MHz": 4.72, "highest_NQR_line_MHz": 1.4}, "O2": {"Vzz_1e21_V_per_m2": -16.0, "asymmetry": 0.58, "Vzz_axis": "at 86° to its shortest bond (to Pt)", "isotope": "17O", "quadrupole_coupling_size_MHz": 9.9, "highest_NQR_line_MHz": 2.81}, "O3": {"Vzz_1e21_V_per_m2": -14.2, "asymmetry": 0.58, "Vzz_axis": "at 84° to its shortest bond (to Pt)", "isotope": "17O", "quadrupole_coupling_size_MHz": 8.78, "highest_NQR_line_MHz": 2.49}}}, "ground_state": {"method": "r²SCAN", "program": "dft", "energy_above_hull_meV_per_atom": 54, "magnetic_order": "none"}, "notes_on_the_results": {"notes": ["In 10²¹ V/m², Vzz comes out as +27.7 (asymmetry 0.16) at Pt1 and −19.9 (asymmetry 0.38) at Pt2. That isn't given as a value, since it's what is left of large parts that cancel, on which our codes have disagreed.", "By Löwdin's projections, O1's p orbital along the axis of Vzz holds 1.73 electrons, and the two across it 1.57 each on average; O2's p orbital along the axis of Vzz holds 1.88 electrons, and the two across it 1.50 each on average; O3's p orbital along the axis of Vzz holds 1.86 electrons, and the two across it 1.54 each on average. These counts move charge from anions to cations, so they compare only between sites with like neighbours, and to about 0.03 electron. In our tests such counts followed large changes of a gradient, but not always those of about 10%.", "The remaining notes are on the crystal's structure and ground state.", "In our tests on compounds of Rh, Ir, Pd, Pt or Au with oxygen or a halogen, so narrow a gap in r²SCAN was typically 45 to 65% narrower than HSE06's, which may itself be too wide."]}, "run_times": {"this_property": ["r²SCAN single point with electric field gradients (13 atoms, 192 k-points): 44 s on 4 vCPUs (Intel Xeon).", "r²SCAN single point (13 atoms, 192 k-points): 58 s on 4 vCPUs (Intel Xeon).", "Together these used 6.8 vCPU-minutes."]}}